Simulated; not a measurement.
{"formula": "DyRuSi", "space_group": "Pnma", "property": "Bader charges", "method": {"name": "r²SCAN, with Bader's analysis of the density", "program": "our DFT code", "known_error": "In our tests on ten compounds of lanthanides with 4f in the core, our DFT code's charge on the lanthanide was 0.03 to 0.08 e higher than VASP's, and no other element's differed by more."}, "notes": ["A Bader charge is not an oxidation state: in a salt it's usually smaller, and in an alloy it also counts how the atoms share the space.", "Our own script averages the atoms' charges, and gives any maximum of the density on a bond between two like atoms of a non-metal or metalloid to those atoms.", "Electrons between the atoms, as in an electride, count as an atom's unless the density has a maximum there.", "The remaining notes are on the crystal's structure and ground state.", "A real form can lie above another if it is made at high pressure or temperature. DFT can also misrank two forms, as r²SCAN puts rutile above anatase, and hcp Co above bcc.", "Dy is calculated as trivalent, with its 4f electrons held in the core, so their moment and levels are left out. Its PAW file is pslibrary's, regenerated with an added f projector that was set by agreement with VASP."], "caution": "The crystal's structure or ground state is in some doubt; see the notes after the results.", "values": {"mean_charges_e": {"Dy": 1.5, "Ru": -1.21, "Si": -0.28}, "mean_basin_volumes_Å3": {"Dy": 15.8, "Ru": 20.8, "Si": 16.6}}, "structure": {"cell": {"a": 6.982, "b": 4.337, "c": 7.013}, "sites": [["Dy", "4c", 0.0165, 0.25, 0.1865], ["Ru", "4c", 0.3481, 0.25, 0.9326], ["Si", "4c", 0.1941, 0.25, 0.6064]], "relaxed_in": "r²SCAN", "starting_structure": "a calculated one from the Materials Project"}, "ground_state": {"method": "r²SCAN", "program": "our DFT code", "energy_above_hull_meV_per_atom": 7, "magnetic_order_without_4f_moments": "none"}, "notes_on_the_results": {"notes": ["The remaining notes are on the crystal's structure and ground state.", "The crystal lies 7 meV per atom above another structure of this formula, one built by analogy with a form of GdRuSi, in space group P4/nmm."]}, "run_times": {"this_property": ["Our DFT code, r²SCAN single point with Bader charges (12 atoms, 400 k-points): 47 s on 4 vCPUs (AMD EPYC)."]}}